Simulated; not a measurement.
{"formula": "RhPt2", "space_group": "I4/mmm", "property": "magnetic ordering temperature, exchange couplings and magnons", "method": {"name": "r²SCAN linear response, with a classical Monte Carlo", "program": "The DFT code and UppASD 6.0.2"}, "notes": ["The spins are turned slightly, with all the electrons free to relax, and the energy is mapped on E = −Σ J e·e over pairs of unit vectors, so a positive J favours parallel spins.", "The model leaves out anisotropy, which can hold a collinear order against a small gain.", "The Curie–Weiss temperature is much rougher than an ordering temperature, and can have the wrong sign where couplings compete.", "A coupling's neighbours are the number of such pairs that an atom of its first site has, on average.", "The values leave out spin–orbit coupling.", "The remaining notes are on the crystal's structure and ground state.", "The magnetic orders were compared without spin–orbit coupling, which is strong on Rh, and can change which is lowest.", "r²SCAN can give a metal moments that are too large, or that the real one lacks, and can choose the wrong order."], "caution": "Some of these results are doubtful; see the notes after them.", "values": {"curie_temperature_K": null, "mean_field_temperature_K": null, "curie_weiss_temperature_K": 591, "model_keeps_the_order": false, "magnon_bandwidth_meV": null, "mean_spins_with_what_they_induce_μB": {"Rh": 1.11, "Pt": 0.4}, "chief_couplings": [{"pair": "Rh–Pt", "distance_Å": 2.74, "neighbours": 8, "J_meV": 18.7}, {"pair": "Rh–Pt", "distance_Å": 4.76, "neighbours": 16, "J_meV": 2.6}, {"pair": "Rh–Pt", "distance_Å": 4.84, "neighbours": 8, "J_meV": 3.3}, {"pair": "Rh–Rh", "distance_Å": 2.75, "neighbours": 4, "J_meV": 28.9}, {"pair": "Rh–Rh", "distance_Å": 3.89, "neighbours": 4, "J_meV": -3.0}, {"pair": "Rh–Rh", "distance_Å": 8.31, "neighbours": 8, "J_meV": -4.8}, {"pair": "Pt–Pt", "distance_Å": 2.75, "neighbours": 4, "J_meV": 7.9}, {"pair": "Pt–Pt", "distance_Å": 2.83, "neighbours": 4, "J_meV": 5.8}, {"pair": "Pt–Pt", "distance_Å": 3.86, "neighbours": 1, "J_meV": -1.5}]}, "structure": {"cell": {"a": 2.752, "c": 11.826}, "sites": [["Rh", "2a", 0, 0, 0], ["Pt", "4e", 0, 0, 0.337]], "relaxed_in": "r²SCAN", "starting_structure": "a calculated one from the Alexandria database"}, "ground_state": {"method": "r²SCAN", "program": "dft", "energy_above_hull_meV_per_atom": 0, "magnetic_order": "ferromagnetic"}, "notes_on_the_results": {"notes": ["In this calculation it is a metal.", "All of one atom's couplings add up to: Rh +234, Pt +146 meV. The model fades them out between 12 and 24 Å, and each sum is of the faded ones, though the chief couplings are given whole. Couplings that aren't listed change these sums markedly.", "Cooled in UppASD, the model ends in a spiral with a period of about 35 Å, 1.3 meV per spin below this order. That gain is 1.4% of the cooled state's energy. In that state the Rh–Pt pairs at 4.84 Å that are parallel in this order have a mean cosine of +0.68, and the Rh–Rh pairs at 8.31 Å that are parallel in this order have a mean cosine of +0.50.", "In a classical Monte Carlo (UppASD) the cooled state orders at 488 K, against 768 K in mean field. Since that state isn't the collinear order that was calculated, neither of its temperatures is given as a value. Couplings from small turns may not hold so far from the calculated order, so they suggest only that turning some spins would lower it. Moments this small change their size as they turn, which the model leaves out, so the temperatures may be wrong by a factor of two or more.", "The response is on a k-mesh of 1,944 points, with a smearing of 0.1 eV.", "A metal's distant couplings converge slowly. In our test on 142 metals of up to 16 atoms, by the force theorem, a k-mesh 1.5 times as fine, with the couplings faded out by 36 Å, changed the mean-field temperature by a median 1%. It changed those stiffnesses and magnon speeds that we would give as values by a median 3%, and one in ten by over 14%, and it reversed the order's stability against small turns in 9 of the metals."]}, "run_times": {"this_property": ["r²SCAN single point (3 atoms, 400 k-points, spin-polarised, light settings): 4 s on 4 vCPUs (AMD EPYC).", "r²SCAN single point with exchange couplings (3 atoms, 1,944 k-points, spin-polarised): 16 min on 4 vCPUs (Intel Xeon).", "UppASD, classical Heisenberg Monte Carlo temperature scan with the model's ground state (3 spins and 5,834 couplings per cell, supercells of some thousands of spins): 19 min on 4 vCPUs (Intel Xeon).", "Together these used 2.3 vCPU-hours."]}}